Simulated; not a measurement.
{"material": "VB₂ on AlSb(001)", "family": "metallic compounds on III–V and II–VI semiconductors", "design": {"semiconductor": "AlSb", "face": "(001)", "contact": "VB2"}, "name": "VB₂ on AlSb(001)", "semiconductor": "AlSb", "semiconductor_face": "(001)", "contact": "VB2", "contact_structure": "relaxed from COD 2107290", "contact_space_group": "P6/mmm", "spin": "none, so any magnetic order is left out", "terminating_element": null, "segregated_element": null, "method": "Periodic cells of alternating semiconductor and contact, each with two interfaces and its own orientation of the contact, which takes the strain. The learned potential PET-MAD chose each cell's endings and arrangement. Our DFT code then relaxed all but the semiconductor's middle in r²SCAN (PAW, 480 eV). A barrier joins r²SCAN's Fermi level to the bulk's HSE06 band edges through the electrostatic potential in that middle, with spin–orbit coupling in the valence edge. It and the interface energy are means of the cell's two interfaces. The interface energy is against the bulk semiconductor and the strained contact, whose strain energy is the learned potential's, at the chemical potentials given, which are in the middle of any range that is left free, and against the pure element for any added atoms. That with no reservoir has each cell at the potentials that favour it least, of those that the two crystals allow. A relaxation has settled once its forces are under 0.12 eV/Å and the next step promises under 0.03 eV, or once they are under 0.35 eV/Å and two steps have gained under 0.03 eV.", "check_against_measurements": {"summary": "This method failed its comparison with measurements on such contacts. Against 47 published barriers of cleanly laid contacts on III–V crystals, nearly all pure metals and two on an antimony-covered face, it was 0.30 eV off (root mean square), and 0.19 eV too low on average. The difference between two contacts on one crystal was 0.22 eV off, which is worse than the 0.17 eV of predicting none, though the difference between two semiconductors under one metal did beat that. These compounds, the ordered alloys and interface energies are unchecked. So these values are this method's, and aren't known to be a real contact's.", "properties": {}}, "notes": ["every interface is clean and at 0 K; the search lets the outer 3 to 4 Å of each crystal mix, which for a reactive metal can take up most or all of the contact, as that may be only 11 Å thick", "the search is short and can miss the lowest arrangement, and the barriers have no image lowering or band bending", "the k-mesh is shifted to leave out the zone's centre, so states at a band's very edge aren't sampled; a negative barrier means that the Fermi level lies in the band, and its size is rough", "VASP supplied the band edges' small steps from the k-mesh to the true extrema, and the spin–orbit shift"], "electron_barrier_eV": 0.83, "hole_barrier_eV": 0.74, "hse06_band_gap_eV": 1.57, "interface_energy_J_per_m2": 1.57, "interface_energy_with_no_reservoir_J_per_m2": 2.68, "values_are": "means over the cells", "cells_without_a_result": 0, "barrier_standard_error_eV": 0.13, "barrier_standard_error_is": "from these cells' scatter", "chemical_potentials_against_the_elements_eV": {"Al": -0.27, "Sb": -0.27, "V": -1.16, "B": -0.58}, "cells": [{"contact_face": "(10-10)", "contact_strains_percent": [-2.4, -3.3], "area_angstrom2": 76.4, "formula": "Al37B90Sb34V54", "electron_barrier_eV": 0.96, "hole_barrier_eV": 0.61, "interface_energy_J_per_m2": 1.58, "rough_electron_barriers_at_the_semiconductors_upper_and_lower_faces_from_the_field_in_its_middle_eV": [1.04, 0.89], "k_mesh": [4, 4, 1], "largest_force_eV_per_angstrom": 0.07, "relaxation_settled": true, "thickest_mixed_layer_angstrom": 0.0, "contact_atoms": 144, "contact_atoms_over_3.6_angstrom_from_the_semiconductors": 106, "structure_from_the_learned_potential": {"lattice_angstrom": [[8.74, 0.0, 0.0], [0.0, 8.74, 0.0], [2.738, -1.282, 40.362]], "species": ["V", "V", "V", "V", "V", "V", "V", "V", "V", "B", "B", "B", "B", "B", "B", "B", "B", "B", "B", "B", "B", "B", "B", "B", "B", "B", "B", "V", "V", "V", "V", "V", "V", "V", "V", "V", "Al", "Al", "Al", "Al", "Sb", "Sb", "Sb", "Al", "Sb", "Sb", "Sb", "Sb", "Al", "Al", "Al", "Al", "Sb", "Sb", "Sb", "Sb", "Al", "Al", "Al", "Al", "Sb", "Sb", "Sb", "Sb", "Al", "Al", "Al", "Al", "Sb", "Sb", "Sb", "Sb", "Al", "Al", "Al", "Al", "Sb", "Sb", "Sb", "Sb", "Al", "Al", "Al", "Al", "Sb", "Sb", "Sb", "Sb", "Al", "Al", "Al", "Al", "Sb", "Sb", "Sb", "Sb", "Al", "Al", "Sb", "Sb", "Sb", "Al", "Al", "Al", "Al", "Al", "Al", "V", "V", "V", "V", "V", "V", "V", "V", "V", "B", "B", "B", "B", "B", "B", "B", "B", "B", "B", "B", "B", "B", "B", "B", "B", "B", "B", "V", "V", "V", "V", "V", "V", "V", "V", "V", "B", "B", "B", "B", "B", "B", "B", "B", "B", "B", "B", "B", "B", "B", "B", "B", "B", "B", "V", "V", "V", "V", "V", "V", "V", "V", "V", "B", "B", "B", "B", "B", "B", "B", "B", "B", "B", "B", "B", "B", "B", "B", "B", "B", "B", "V", "V", "V", "V", "V", "V", "V", "V", "V", "B", "B", "B", "B", "B", "B", "B", "B", "B", "B", "B", "B", "B", "B", "B", "B", "B", "B"], "cartesian_positions_angstrom": [[0.17, 7.897, -17.004], [5.999, 7.904, -16.999], [0.169, 4.989, -16.997], [0.172, 2.077, -16.995], [3.087, 7.9, -16.994], [5.999, 4.985, -16.992], [5.999, 2.076, -16.989], [3.087, 4.989, -16.986], [3.08, 2.076, -16.984], [1.628, 6.443, -16.112], [7.457, 0.615, -16.108], [7.446, 6.442, -16.107], [4.554, 6.445, -16.106], [1.625, 0.605, -16.096], [7.451, 3.534, -16.095], [4.538, 0.621, -16.094], [4.538, 3.529, -16.086], [1.632, 3.542, -16.084], [0.169, 6.447, -15.255], [3.086, 6.446, -15.245], [0.17, 3.536, -15.216], [5.995, 0.621, -15.198], [3.084, 0.61, -15.181], [6.0, 3.535, -15.18], [6.004, 6.442, -15.173], [0.171, 0.608, -15.172], [3.08, 3.542, -15.163], [7.454, 2.065, -14.507], [7.452, 7.904, -14.505], [1.63, 2.066, -14.502], [4.551, 7.903, -14.494], [4.55, 4.988, -14.486], [1.63, 7.875, -14.481], [7.476, 4.992, -14.471], [4.53, 2.077, -14.444], [1.603, 5.021, -14.444], [6.017, 0.603, -12.795], [5.975, 3.557, -12.782], [3.02, 0.646, -12.776], [3.085, 3.502, -12.747], [3.376, 6.453, -12.583], [0.152, 3.284, -12.546], [8.665, 6.659, -12.508], [1.741, 6.521, -10.482], [6.496, 0.744, -10.065], [6.424, 3.653, -10.032], [2.239, 0.337, -10.043], [2.261, 3.988, -9.974], [8.688, 4.226, -8.589], [8.71, 0.143, -8.587], [4.392, 0.095, -8.496], [4.378, 4.293, -8.413], [4.406, 6.578, -7.012], [4.361, 2.169, -6.841], [-0.016, 6.555, -7.127], [-0.002, 2.185, -6.887], [6.555, 2.185, -5.408], [6.555, 6.555, -5.408], [2.185, 2.185, -5.408], [2.185, 6.555, -5.408], [6.555, 4.37, -3.863], [6.555, 0.0, -3.863], [2.185, 4.37, -3.863], [2.185, 0.0, -3.863], [0.0, 0.0, -2.318], [0.0, 4.37, -2.318], [4.37, 0.0, -2.318], [4.37, 4.37, -2.318], [0.0, 2.185, -0.772], [0.0, 6.555, -0.772], [4.37, 2.185, -0.772], [4.37, 6.555, -0.772], [2.185, 6.555, 0.772], [2.185, 2.185, 0.772], [6.555, 6.555, 0.772], [6.555, 2.185, 0.772], [2.185, 0.0, 2.318], [2.185, 4.37, 2.318], [6.555, 0.0, 2.318], [6.555, 4.37, 2.318], [4.37, 4.37, 3.863], [4.37, 0.0, 3.863], [0.0, 4.37, 3.863], [0.0, 0.0, 3.863], [4.37, 6.555, 5.408], [4.37, 2.185, 5.408], [0.0, 6.555, 5.408], [0.0, 2.185, 5.408], [6.635, 2.166, 7.042], [6.561, 6.558, 6.913], [2.104, 2.162, 7.045], [2.176, 6.554, 6.916], [6.836, 4.471, 8.503], [1.885, 4.466, 8.506], [6.807, 8.626, 8.544], [1.936, 8.62, 8.548], [4.361, 3.512, 8.879], [4.371, 0.8, 9.062], [1.545, 2.232, 11.1], [7.186, 2.233, 11.1], [4.361, 5.204, 11.117], [7.25, 8.054, 11.32], [1.478, 8.054, 11.323], [1.412, 5.16, 11.321], [7.315, 5.16, 11.32], [4.365, 2.178, 11.398], [4.36, 8.172, 11.427], [8.732, 6.618, 13.0], [5.818, 6.61, 13.04], [2.906, 6.61, 13.041], [8.734, 3.677, 13.047], [8.732, 0.808, 13.05], [5.814, 3.71, 13.088], [2.912, 3.709, 13.09], [5.839, 0.794, 13.118], [2.886, 0.795, 13.118], [7.282, 5.16, 13.754], [1.444, 5.16, 13.755], [4.363, 8.073, 13.765], [7.282, 8.068, 13.766], [1.444, 8.069, 13.766], [4.363, 2.248, 13.782], [7.275, 2.252, 13.835], [1.451, 2.252, 13.836], [4.363, 5.164, 13.838], [8.733, 5.161, 14.661], [8.733, 8.072, 14.667], [5.822, 8.063, 14.684], [2.903, 8.064, 14.684], [5.832, 5.167, 14.688], [2.894, 5.167, 14.689], [8.733, 2.247, 14.701], [5.813, 2.254, 14.706], [2.913, 2.254, 14.706], [7.279, 6.617, 15.574], [1.446, 6.617, 15.574], [7.278, 3.707, 15.584], [4.363, 0.79, 15.586], [1.448, 3.707, 15.585], [4.363, 6.617, 15.584], [7.278, 0.79, 15.588], [1.448, 0.791, 15.588], [4.363, 3.709, 15.59], [8.733, 2.248, 16.442], [8.733, 8.071, 16.424], [8.733, 5.164, 16.421], [5.818, 2.248, 16.443], [5.82, 8.072, 16.43], [5.823, 5.164, 16.434], [2.908, 2.248, 16.443], [2.905, 8.072, 16.43], [2.903, 5.164, 16.435], [7.276, 2.249, 17.312], [7.278, 8.073, 17.305], [7.28, 5.163, 17.306], [4.363, 2.248, 17.315], [4.363, 8.076, 17.307], [4.364, 5.163, 17.308], [1.45, 2.249, 17.312], [1.448, 8.073, 17.305], [1.447, 5.164, 17.306], [5.822, 0.791, 18.18], [5.821, 6.62, 18.174], [5.821, 3.707, 18.18], [2.906, 0.791, 18.18], [2.906, 6.62, 18.174], [2.906, 3.706, 18.18], [8.733, 0.791, 18.181], [8.733, 6.619, 18.173], [8.733, 3.706, 18.178], [7.277, 2.248, 19.042], [7.277, 8.075, 19.038], [7.278, 5.163, 19.038], [4.364, 2.248, 19.043], [4.364, 8.076, 19.039], [4.364, 5.162, 19.039], [1.45, 2.248, 19.042], [1.449, 8.075, 19.038], [1.449, 5.163, 19.038], [5.821, 2.248, 19.915], [5.821, 8.076, 19.912], [5.822, 5.162, 19.91], [2.908, 2.248, 19.914], [2.908, 8.076, 19.911], [2.907, 5.163, 19.909], [8.734, 2.249, 19.914], [8.734, 8.075, 19.912], [8.734, 5.163, 19.91], [4.365, 0.792, 20.775], [4.365, 6.62, 20.771], [4.365, 3.705, 20.774], [1.45, 0.792, 20.774], [1.451, 6.62, 20.77], [1.451, 3.706, 20.773], [7.277, 0.793, 20.775], [7.277, 6.62, 20.772], [7.277, 3.705, 20.775], [5.822, 2.248, 21.648], [5.821, 8.078, 21.645], [5.823, 5.162, 21.641], [2.909, 2.248, 21.646], [2.909, 8.076, 21.64], [2.906, 5.162, 21.638], [8.732, 2.249, 21.647], [8.733, 8.077, 21.644], [8.734, 5.162, 21.639], [4.367, 2.25, 22.523], [4.365, 8.076, 22.52], [4.366, 5.161, 22.507], [1.45, 2.248, 22.518], [1.452, 8.077, 22.515], [1.448, 5.162, 22.512], [7.277, 2.247, 22.526], [7.278, 8.079, 22.52], [7.282, 5.161, 22.514]]}, "structure_relaxed_in_r2scan": {"lattice_angstrom": [[8.74, 0.0, 0.0], [0.0, 8.74, 0.0], [2.735, -1.289, 40.412]], "species": ["V", "V", "V", "V", "V", "V", "V", "V", "V", "B", "B", "B", "B", "B", "B", "B", "B", "B", "B", "B", "B", "B", "B", "B", "B", "B", "B", "V", "V", "V", "V", "V", "V", "V", "V", "V", "Al", "Al", "Al", "Al", "Sb", "Sb", "Sb", "Al", "Sb", "Sb", "Sb", "Sb", "Al", "Al", "Al", "Al", "Sb", "Sb", "Sb", "Sb", "Al", "Al", "Al", "Al", "Sb", "Sb", "Sb", "Sb", "Al", "Al", "Al", "Al", "Sb", "Sb", "Sb", "Sb", "Al", "Al", "Al", "Al", "Sb", "Sb", "Sb", "Sb", "Al", "Al", "Al", "Al", "Sb", "Sb", "Sb", "Sb", "Al", "Al", "Al", "Al", "Sb", "Sb", "Sb", "Sb", "Al", "Al", "Sb", "Sb", "Sb", "Al", "Al", "Al", "Al", "Al", "Al", "V", "V", "V", "V", "V", "V", "V", "V", "V", "B", "B", "B", "B", "B", "B", "B", "B", "B", "B", "B", "B", "B", "B", "B", "B", "B", "B", "V", "V", "V", "V", "V", "V", "V", "V", "V", "B", "B", "B", "B", "B", "B", "B", "B", "B", "B", "B", "B", "B", "B", "B", "B", "B", "B", "V", "V", "V", "V", "V", "V", "V", "V", "V", "B", "B", "B", "B", "B", "B", "B", "B", "B", "B", "B", "B", "B", "B", "B", "B", "B", "B", "V", "V", "V", "V", "V", "V", "V", "V", "V", "B", "B", "B", "B", "B", "B", "B", "B", "B", "B", "B", "B", "B", "B", "B", "B", "B", "B"], "cartesian_positions_angstrom": [[0.17, 7.908, -17.012], [5.998, 7.906, -17.015], [0.17, 4.996, -17.008], [0.175, 2.081, -17.009], [3.088, 7.909, -17.007], [6.0, 4.994, -17.005], [6.001, 2.082, -17.005], [3.087, 4.992, -17.0], [3.079, 2.082, -16.995], [1.63, 6.456, -16.128], [7.456, 0.625, -16.133], [7.449, 6.454, -16.121], [4.55, 6.447, -16.128], [1.627, 0.612, -16.125], [7.454, 3.537, -16.105], [4.54, 0.629, -16.122], [4.541, 3.535, -16.109], [1.631, 3.543, -16.103], [0.173, 6.449, -15.238], [3.086, 6.454, -15.234], [0.172, 3.552, -15.205], [5.993, 0.623, -15.194], [3.088, 0.615, -15.185], [6.002, 3.538, -15.174], [6.002, 6.453, -15.182], [0.17, 0.614, -15.186], [3.083, 3.543, -15.17], [7.452, 2.061, -14.527], [7.444, 7.92, -14.519], [1.625, 2.059, -14.518], [4.553, 7.912, -14.516], [4.554, 4.997, -14.5], [1.627, 7.894, -14.499], [7.465, 5.013, -14.489], [4.542, 2.077, -14.486], [1.617, 5.026, -14.483], [6.057, 0.596, -12.809], [5.965, 3.569, -12.801], [3.017, 0.673, -12.798], [3.097, 3.488, -12.776], [3.44, 6.471, -12.605], [0.148, 3.296, -12.596], [8.665, 6.682, -12.57], [1.772, 6.517, -10.555], [6.481, 0.708, -10.049], [6.459, 3.61, -10.031], [2.234, 0.323, -10.044], [2.27, 3.987, -9.99], [8.71, 4.221, -8.579], [8.711, 0.129, -8.582], [4.373, 0.082, -8.472], [4.39, 4.297, -8.418], [4.403, 6.571, -6.991], [4.36, 2.172, -6.845], [-0.024, 6.55, -7.102], [-0.004, 2.175, -6.886], [6.555, 2.185, -5.408], [6.555, 6.555, -5.408], [2.185, 2.185, -5.408], [2.185, 6.555, -5.408], [6.555, 4.37, -3.863], [6.555, 0.0, -3.863], [2.185, 4.37, -3.863], [2.185, 0.0, -3.863], [0.0, 0.0, -2.318], [0.0, 4.37, -2.318], [4.37, 0.0, -2.318], [4.37, 4.37, -2.318], [0.0, 2.185, -0.772], [0.0, 6.555, -0.772], [4.37, 2.185, -0.772], [4.37, 6.555, -0.772], [2.185, 6.555, 0.772], [2.185, 2.185, 0.772], [6.555, 6.555, 0.772], [6.555, 2.185, 0.772], [2.185, 0.0, 2.318], [2.185, 4.37, 2.318], [6.555, 0.0, 2.318], [6.555, 4.37, 2.318], [4.37, 4.37, 3.863], [4.37, 0.0, 3.863], [0.0, 4.37, 3.863], [0.0, 0.0, 3.863], [4.37, 6.555, 5.408], [4.37, 2.185, 5.408], [0.0, 6.555, 5.408], [0.0, 2.185, 5.408], [6.635, 2.157, 7.036], [6.551, 6.552, 6.916], [2.105, 2.155, 7.037], [2.189, 6.55, 6.917], [6.856, 4.449, 8.509], [1.872, 4.448, 8.509], [6.819, 8.635, 8.56], [1.918, 8.632, 8.561], [4.364, 3.542, 8.873], [4.368, 0.835, 9.069], [1.556, 2.241, 11.126], [7.171, 2.242, 11.126], [4.364, 5.181, 11.153], [7.26, 8.036, 11.337], [1.468, 8.036, 11.338], [1.4, 5.182, 11.324], [7.327, 5.182, 11.324], [4.363, 2.17, 11.431], [4.363, 8.194, 11.429], [8.734, 6.617, 13.029], [5.816, 6.615, 13.049], [2.912, 6.615, 13.048], [8.733, 3.678, 13.049], [8.733, 0.807, 13.052], [5.815, 3.705, 13.105], [2.912, 3.705, 13.105], [5.84, 0.793, 13.135], [2.887, 0.793, 13.134], [7.281, 5.159, 13.739], [1.446, 5.158, 13.74], [4.364, 8.076, 13.763], [7.281, 8.068, 13.747], [1.446, 8.068, 13.748], [4.364, 2.246, 13.773], [7.278, 2.251, 13.812], [1.45, 2.251, 13.812], [4.364, 5.164, 13.813], [8.734, 5.161, 14.672], [8.733, 8.071, 14.675], [5.822, 8.063, 14.695], [2.905, 8.063, 14.695], [5.83, 5.168, 14.695], [2.898, 5.168, 14.695], [8.734, 2.247, 14.704], [5.816, 2.253, 14.716], [2.911, 2.254, 14.716], [7.28, 6.616, 15.554], [1.447, 6.616, 15.554], [7.279, 3.708, 15.576], [4.364, 0.788, 15.578], [1.448, 3.709, 15.576], [4.364, 6.618, 15.579], [7.277, 0.787, 15.577], [1.45, 0.787, 15.576], [4.364, 3.706, 15.585], [8.734, 2.247, 16.442], [8.734, 8.074, 16.426], [8.734, 5.161, 16.424], [5.82, 2.248, 16.446], [5.822, 8.071, 16.435], [5.824, 5.162, 16.436], [2.908, 2.247, 16.445], [2.905, 8.071, 16.435], [2.904, 5.163, 16.436], [7.278, 2.248, 17.32], [7.279, 8.073, 17.314], [7.28, 5.163, 17.314], [4.364, 2.247, 17.324], [4.363, 8.074, 17.318], [4.364, 5.162, 17.315], [1.449, 2.248, 17.32], [1.448, 8.074, 17.314], [1.447, 5.162, 17.314], [5.823, 0.79, 18.184], [5.821, 6.618, 18.179], [5.822, 3.704, 18.185], [2.903, 0.791, 18.185], [2.906, 6.617, 18.18], [2.905, 3.705, 18.184], [8.734, 0.788, 18.182], [8.734, 6.618, 18.176], [8.734, 3.706, 18.181], [7.277, 2.248, 19.049], [7.277, 8.074, 19.046], [7.278, 5.162, 19.045], [4.364, 2.248, 19.051], [4.364, 8.074, 19.046], [4.364, 5.162, 19.047], [1.45, 2.248, 19.05], [1.451, 8.074, 19.045], [1.45, 5.162, 19.045], [5.82, 2.248, 19.935], [5.82, 8.075, 19.931], [5.821, 5.162, 19.931], [2.907, 2.248, 19.936], [2.907, 8.076, 19.931], [2.906, 5.16, 19.931], [8.734, 2.248, 19.935], [8.734, 8.076, 19.931], [8.734, 5.161, 19.931], [4.365, 0.792, 20.795], [4.364, 6.618, 20.793], [4.365, 3.704, 20.799], [1.451, 0.793, 20.797], [1.449, 6.619, 20.792], [1.451, 3.703, 20.797], [7.276, 0.793, 20.797], [7.278, 6.618, 20.796], [7.276, 3.704, 20.796], [5.82, 2.248, 21.667], [5.82, 8.077, 21.66], [5.821, 5.161, 21.661], [2.908, 2.25, 21.668], [2.908, 8.077, 21.66], [2.907, 5.16, 21.662], [8.734, 2.247, 21.667], [8.732, 8.078, 21.66], [8.734, 5.16, 21.661], [4.365, 2.25, 22.555], [4.365, 8.075, 22.545], [4.365, 5.161, 22.541], [1.45, 2.25, 22.554], [1.45, 8.078, 22.541], [1.448, 5.16, 22.545], [7.276, 2.249, 22.554], [7.276, 8.079, 22.545], [7.278, 5.157, 22.543]]}}, {"contact_face": "(10-10)", "contact_strains_percent": [3.5, 2.6], "area_angstrom2": 38.2, "formula": "Al19B40Sb18V24", "electron_barrier_eV": 0.69, "hole_barrier_eV": 0.88, "interface_energy_J_per_m2": 1.57, "rough_electron_barriers_at_the_semiconductors_upper_and_lower_faces_from_the_field_in_its_middle_eV": [0.63, 0.76], "k_mesh": [4, 4, 1], "largest_force_eV_per_angstrom": 0.078, "relaxation_settled": true, "thickest_mixed_layer_angstrom": 0.0, "contact_atoms": 64, "contact_atoms_over_3.6_angstrom_from_the_semiconductors": 41, "structure_from_the_learned_potential": {"lattice_angstrom": [[4.37, 4.37, 0.0], [-4.37, 4.37, 0.0], [-1.088, 1.115, 41.54]], "species": ["V", "V", "V", "V", "B", "B", "B", "B", "B", "B", "B", "B", "V", "V", "V", "V", "Al", "Al", "Sb", "Sb", "Sb", "Sb", "Al", "Al", "Sb", "Sb", "Al", "Al", "Sb", "Sb", "Al", "Al", "Sb", "Sb", "Al", "Al", "Sb", "Sb", "Al", "Al", "Sb", "Sb", "Al", "Al", "Sb", "Sb", "Al", "Al", "Sb", "Sb", "Al", "Al", "Al", "V", "V", "V", "V", "B", "B", "B", "B", "B", "B", "B", "B", "V", "V", "V", "V", "B", "B", "B", "B", "B", "B", "B", "B", "V", "V", "V", "V", "B", "B", "B", "B", "B", "B", "B", "B", "V", "V", "V", "V", "B", "B", "B", "B", "B", "B", "B", "B"], "cartesian_positions_angstrom": [[1.091, 5.461, -16.676], [-1.093, 3.275, -16.676], [1.091, 1.091, -16.676], [3.277, 3.275, -16.675], [-3.277, 3.279, -15.796], [3.275, 5.456, -15.795], [1.093, 3.277, -15.794], [-1.095, 5.457, -15.794], [0.0, 6.554, -14.941], [-0.003, 2.184, -14.94], [-2.186, 4.37, -14.904], [2.184, 4.368, -14.904], [2.184, 6.554, -14.261], [2.184, 2.184, -14.258], [4.369, 4.369, -14.252], [-0.002, 4.369, -14.251], [-2.184, 4.402, -12.637], [2.185, 4.335, -12.636], [0.079, 6.555, -12.329], [-0.083, 2.181, -12.328], [-2.191, 5.024, -9.98], [2.184, 3.728, -9.978], [-0.005, 4.372, -8.536], [-4.373, 4.37, -8.533], [-0.053, 2.187, -6.968], [0.054, 6.556, -6.967], [-2.185, 2.185, -5.408], [2.185, 2.185, -5.408], [-2.185, 4.37, -3.863], [2.185, 4.37, -3.863], [0.0, 0.0, -2.318], [0.0, 4.37, -2.318], [0.0, 2.185, -0.772], [0.0, 6.555, -0.772], [2.185, 6.555, 0.772], [2.185, 2.185, 0.772], [-2.185, 4.37, 2.318], [2.185, 4.37, 2.318], [0.0, 0.0, 3.863], [0.0, 4.37, 3.863], [0.0, 2.185, 5.408], [0.0, 6.555, 5.408], [-2.186, 2.184, 6.935], [2.185, 2.185, 6.935], [-2.116, 4.37, 8.495], [2.12, 4.37, 8.497], [0.002, 0.006, 9.873], [-0.0, 4.366, 10.165], [0.011, 6.705, 11.578], [0.012, 2.038, 11.594], [2.194, 2.219, 13.219], [-2.178, 2.205, 13.225], [0.009, 4.386, 13.26], [0.008, 6.602, 14.746], [0.001, 2.174, 14.746], [-2.153, 4.388, 14.799], [2.16, 4.389, 14.801], [0.004, 0.019, 15.389], [-2.18, 2.204, 15.421], [2.189, 2.204, 15.427], [0.004, 4.391, 15.441], [3.287, 3.3, 16.307], [1.092, 1.107, 16.307], [-1.081, 3.286, 16.311], [1.089, 5.493, 16.312], [1.095, 3.289, 17.187], [-1.088, 5.489, 17.187], [-1.089, 1.112, 17.191], [-3.274, 3.297, 17.192], [1.095, 5.484, 18.045], [3.283, 3.297, 18.041], [-1.088, 3.295, 18.044], [1.094, 1.111, 18.04], [0.004, 4.39, 18.884], [2.188, 2.205, 18.883], [-2.181, 2.205, 18.885], [0.004, 0.02, 18.885], [0.003, 2.203, 19.748], [-2.182, 4.39, 19.747], [2.189, 4.389, 19.747], [0.004, 6.576, 19.748], [0.004, 4.39, 20.605], [2.189, 2.205, 20.604], [-2.181, 2.205, 20.606], [0.004, 0.019, 20.606], [-1.089, 3.298, 21.447], [1.096, 1.113, 21.446], [1.096, 5.483, 21.447], [3.281, 3.298, 21.447], [-1.088, 1.112, 22.304], [-3.274, 3.297, 22.304], [1.096, 3.297, 22.305], [-1.089, 5.483, 22.304], [-1.089, 3.298, 23.168], [1.096, 1.113, 23.167], [1.096, 5.482, 23.168], [3.281, 3.297, 23.168], [-2.182, 2.204, 24.008], [0.004, 0.022, 24.008], [0.004, 4.392, 24.01], [2.188, 2.205, 24.009]]}, "structure_relaxed_in_r2scan": {"lattice_angstrom": [[4.37, 4.37, 0.0], [-4.37, 4.37, 0.0], [-1.089, 1.114, 41.531]], "species": ["V", "V", "V", "V", "B", "B", "B", "B", "B", "B", "B", "B", "V", "V", "V", "V", "Al", "Al", "Sb", "Sb", "Sb", "Sb", "Al", "Al", "Sb", "Sb", "Al", "Al", "Sb", "Sb", "Al", "Al", "Sb", "Sb", "Al", "Al", "Sb", "Sb", "Al", "Al", "Sb", "Sb", "Al", "Al", "Sb", "Sb", "Al", "Al", "Sb", "Sb", "Al", "Al", "Al", "V", "V", "V", "V", "B", "B", "B", "B", "B", "B", "B", "B", "V", "V", "V", "V", "B", "B", "B", "B", "B", "B", "B", "B", "V", "V", "V", "V", "B", "B", "B", "B", "B", "B", "B", "B", "V", "V", "V", "V", "B", "B", "B", "B", "B", "B", "B", "B"], "cartesian_positions_angstrom": [[1.099, 5.453, -16.661], [-1.1, 3.283, -16.664], [1.097, 1.087, -16.664], [3.27, 3.28, -16.667], [-3.276, 3.282, -15.799], [3.274, 5.455, -15.798], [1.095, 3.276, -15.796], [-1.096, 5.46, -15.795], [-0.001, 6.556, -14.944], [-0.001, 2.181, -14.944], [-2.186, 4.37, -14.905], [2.184, 4.366, -14.905], [2.184, 6.554, -14.26], [2.184, 2.184, -14.24], [4.37, 4.368, -14.245], [0.0, 4.367, -14.243], [-2.185, 4.387, -12.644], [2.185, 4.351, -12.644], [0.075, 6.553, -12.379], [-0.08, 2.179, -12.378], [-2.184, 5.035, -9.941], [2.182, 3.707, -9.94], [-0.002, 4.371, -8.508], [-4.372, 4.371, -8.51], [-0.058, 2.186, -6.948], [0.058, 6.556, -6.948], [-2.185, 2.185, -5.408], [2.185, 2.185, -5.408], [-2.185, 4.37, -3.863], [2.185, 4.37, -3.863], [0.0, 0.0, -2.318], [0.0, 4.37, -2.318], [0.0, 2.185, -0.772], [0.0, 6.555, -0.772], [2.185, 6.555, 0.772], [2.185, 2.185, 0.772], [-2.185, 4.37, 2.318], [2.185, 4.37, 2.318], [0.0, 0.0, 3.863], [0.0, 4.37, 3.863], [0.0, 2.185, 5.408], [0.0, 6.555, 5.408], [-2.185, 2.189, 6.952], [2.186, 2.188, 6.95], [-2.096, 4.376, 8.497], [2.1, 4.373, 8.497], [0.002, 0.009, 9.84], [0.003, 4.376, 10.226], [0.015, 6.772, 11.576], [0.007, 1.985, 11.582], [2.192, 2.204, 13.181], [-2.18, 2.2, 13.177], [0.002, 4.386, 13.236], [-0.007, 6.594, 14.749], [0.011, 2.182, 14.751], [-2.163, 4.396, 14.78], [2.167, 4.378, 14.78], [0.003, 0.018, 15.412], [-2.183, 2.203, 15.397], [2.187, 2.203, 15.419], [0.002, 4.388, 15.454], [3.281, 3.299, 16.317], [1.094, 1.107, 16.317], [-1.092, 3.285, 16.305], [1.097, 5.491, 16.304], [1.106, 3.295, 17.168], [-1.101, 5.482, 17.167], [-1.091, 1.107, 17.182], [-3.273, 3.3, 17.182], [1.099, 5.481, 18.038], [3.279, 3.298, 18.043], [-1.094, 3.296, 18.038], [1.097, 1.109, 18.043], [0.002, 4.389, 18.883], [2.188, 2.204, 18.892], [-2.182, 2.204, 18.888], [0.003, 0.019, 18.887], [0.002, 2.204, 19.756], [-2.183, 4.39, 19.765], [2.187, 4.389, 19.765], [0.004, 6.574, 19.756], [0.002, 4.39, 20.599], [2.188, 2.204, 20.603], [-2.183, 2.204, 20.601], [0.003, 0.019, 20.602], [-1.089, 3.297, 21.448], [1.095, 1.113, 21.45], [1.095, 5.482, 21.449], [3.28, 3.296, 21.449], [-1.09, 1.113, 22.285], [-3.275, 3.296, 22.285], [1.097, 3.297, 22.287], [-1.091, 5.482, 22.287], [-1.09, 3.297, 23.164], [1.094, 1.113, 23.163], [1.095, 5.481, 23.162], [3.281, 3.297, 23.165], [-2.182, 2.205, 24.006], [0.002, 0.019, 24.005], [0.003, 4.389, 24.007], [2.188, 2.205, 24.008]]}}], "notes_on_the_results": {"notes": ["the search could add or remove atoms at the chemical potentials given, as if from a reservoir, and the interface energy includes what that gained; had the two crystals been their only source, with pure elements left over, the same cells would give 2.68 J/m², or less if those elements reacted in turn"]}, "run_times": ["structure search with the learned potential PET-MAD, 2 runs (101 to 215 atoms): 654 to 1,069 s each on 16 vCPUs (AMD EPYC).", "r²SCAN relaxation in our DFT code, 2 runs (101 to 215 atoms): 51 to 206 s each on 16 vCPUs (AMD EPYC).", "r²SCAN single point in our DFT code (215 atoms): 939 s on 60 vCPUs (AMD EPYC).", "r²SCAN single point in our DFT code (101 atoms): 57 s on 16 vCPUs (AMD EPYC)."]}